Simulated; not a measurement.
{"formula": "Au7Al", "space_group": "Fm-3m", "property": "orbital make-up of the electronic states", "method": {"name": "r²SCAN, with Löwdin's projections of the states", "program": "our DFT code", "known_error": "In our tests on 61 crystals, our DFT code and VASP agreed within 0.05 eV on a centre and 1 point on a share nine times in ten, but another choice of orbitals often changes a share by 10 to 60% of itself, and typically moves a centre by 0.1 eV, or by 0.3 for an early metal's d and 0.7 for a metal's p."}, "notes": ["Our DFT code projects the states on free atoms' orbitals, made orthogonal by Löwdin's method, and our own script averages over energy, so counts and shares are approximate.", "A shell's centre is the mean energy of the middle 80% of its filled states, over all its element's atoms, and its marks are the means around their 10% and 90% points. Its count includes its share of the bonds, so a formally empty shell has one too.", "Energies are from the Fermi level, and states are counted down to −12 eV, or −17 for Al 3p. A shell may have gaps between its marks, so its centre is a mean and needn't be a level. Weight in a distant band can pull a mark far out, and the centre too.", "Densities of states are of both spins, and are converged to about 5%, except beside narrow peaks and in dips. Those at the Fermi level are averaged over about 0.1 eV, so beside a steep edge they take in its tail.", "These states are calculated without spin–orbit coupling, which would split Au 5d."], "caution": "Some of these results are doubtful; see the notes after them.", "structure": {"cell": {"a": 8.199}, "sites": [["Au", "4a", 0, 0, 0], ["Au", "24d", 0, 0.25, 0.25], ["Al", "4b", 0.5, 0.5, 0.5]], "relaxed_in": "r²SCAN", "starting_structure": "a calculated one from the Alexandria database"}, "values": {"filled_shells": {"Au 5d": {"electrons_per_atom": 9.7, "centre_eV": -4.59, "lower_mark_eV": -6.6, "upper_mark_eV": -2.5}, "Al 3p": {"electrons_per_atom": 2.5, "centre_eV": -4.32, "lower_mark_eV": -7.7, "upper_mark_eV": -0.4}}, "states_at_the_fermi_level_per_eV_per_atom": 0.28, "mean_states_per_eV_per_atom_in_ranges_from_the_fermi_level": {"−1.5 to 0 eV": 0.3, "−0.3 to 0 eV": 0.36, "0 to 0.3 eV": 0.24, "0 to 1.5 eV": 0.27}, "shares_at_the_fermi_level_percent": {"Au 5d": 30, "Al 3p": 21, "the rest": 49}, "states_at_the_fermi_level_per_eV_per_atom_of_its_element": {"Au 5d": 0.096, "Al 3p": 0.48}}, "ground_state": {"method": "r²SCAN", "program": "our DFT code", "energy_above_hull_meV_per_atom": 52, "magnetic_order": "none"}, "notes_on_the_results": {"notes": ["Within 1.5 eV of the Fermi level the density of states, per eV and atom and averaged over about 0.1 eV, is highest (0.39) at −1.40 eV. Within 1.5 eV of the Fermi level it is lowest (0.18) at −1.05 eV.", "The rest of the states lies in shells that aren't named, such as most elements' outer s, or in no orbital, as between the atoms. At the Fermi level it is so large that the named shells are a poor description. Most metals' empty p shells aren't projected on, so their neighbours' counts and shares take in part of that weight."]}, "run_times": {"this_property": ["Our DFT code, r²SCAN single point with density of states (8 atoms, 8×8×8 k-mesh, 14×14×14 k-mesh for the density of states): 24 s on 4 vCPUs (AMD EPYC)."]}}